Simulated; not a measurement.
{"series": "Metals at charge +6 in amorphous WO₃", "what_changes": "the metal", "about": "These values are gathered from the members' own records, and the series may have further members that aren't given here. A pair of members is compared in the methods that have both. The methods disagree on it if two put it in opposite orders, each by more than any stated margin, and it's otherwise too close to tell if one is within that margin. Signs are counted likewise. A percentage is null where the mean size is within the margin. Agreement between methods doesn't show that they're right.", "quantities": [{"quantity": "the barrier to moving 10 Å from the lowest site, in eV", "methods_and_checks": ["Plane-wave PAW DFT, at Γ, as means over one to four periodic amorphous cells. The cells were quenched by a learned potential, or built by bond switching with an assumed chemistry and annealed by one, and then relaxed by DFT. r²SCAN found the structures. The other methods are single points at its lowest sites and its one or two highest tops, and may themselves prefer others. DD-PBE0 is PBE0 with 1/ε∞ of exact exchange. The guest is one added atom, and a charge is the whole cell's. The barriers missed their check, as singly charged ions' barriers in SiO₂ and As₂Se₃ were about a quarter too low, and most other films and charges are unchecked. Cells scatter by about 20%, and barriers over 2.8 eV are usually too high, as lower chains are missed."], "members": [{"member": "Mo", "note": "r²SCAN's cells give 3.29 and 3.14. Some have doubts on their state or path.", "r²SCAN": 3.21, "r²SCAN+rVV10": 3.29, "PBEsol": 3.18, "HSE06": 3.14, "DD-PBE0": 3.2}, {"member": "W", "note": "r²SCAN's cells give 3.63 and 4.11. Some have doubts on their state or path.", "r²SCAN": 3.87, "r²SCAN+rVV10": 3.94, "PBEsol": 3.68, "HSE06": 3.78, "DD-PBE0": 3.86}, {"member": "Re", "note": "r²SCAN's cells give 4.01 and 3.22. Some have doubts on their state or path.", "r²SCAN": 3.62, "r²SCAN+rVV10": 3.54, "PBEsol": 3.42, "HSE06": 3.81, "DD-PBE0": 3.84}], "agreement": {"margin": 0.15, "all methods": {"on_each_member's_sign": {"agree": 3, "disagree": 0}, "on_each_pair's_order": {"agree": 2, "disagree": 0, "too_close_to_tell": 1}}, "r²SCAN+rVV10 against r²SCAN": {"on_each_member's_sign": {"agree": 3, "disagree": 0}, "on_each_pair's_order": {"agree": 3, "disagree": 0}, "mean_difference": 0.0233, "mean_absolute_difference_as_percent_of_the_mean_size": 2.1, "mean_absolute_difference_in_changes_between_members_as_percent_of_their_mean_size": 24.2}, "PBEsol against r²SCAN": {"on_each_member's_sign": {"agree": 3, "disagree": 0}, "on_each_pair's_order": {"agree": 3, "disagree": 0}, "mean_difference": -0.14, "mean_absolute_difference_as_percent_of_the_mean_size": 3.9, "mean_absolute_difference_in_changes_between_members_as_percent_of_their_mean_size": 25.8}, "HSE06 against r²SCAN": {"on_each_member's_sign": {"agree": 3, "disagree": 0}, "on_each_pair's_order": {"agree": 2, "disagree": 0, "too_close_to_tell": 1}, "mean_difference": 0.01, "mean_absolute_difference_as_percent_of_the_mean_size": 3.3, "mean_absolute_difference_in_changes_between_members_as_percent_of_their_mean_size": 42.4}, "DD-PBE0 against r²SCAN": {"on_each_member's_sign": {"agree": 3, "disagree": 0}, "on_each_pair's_order": {"agree": 2, "disagree": 0, "too_close_to_tell": 1}, "mean_difference": 0.0667, "mean_absolute_difference_as_percent_of_the_mean_size": 2.2, "mean_absolute_difference_in_changes_between_members_as_percent_of_their_mean_size": 34.8}}}]}